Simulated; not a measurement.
{"material": "amorphous SiO₂/largely crystalline HfO₂ with an oxide layer of 75% Yb and 25% Be", "family": "dipole layers between amorphous silica and largely crystalline hafnia", "design": {"dopant": "Be", "codopant": "Yb", "share": 75}, "added_cations_1e14_per_cm2": {"Be": 1.81, "Yb": 5.44}, "method": "Learned potentials made this structure. NEP89 quenched the two films, and PET-MAD relaxed them, and then, with every mass set to 25 u, melted the middle of the stack at 5000 K, held it at 3200 K for 4.5 ps, cooled it to 1400 K in 9 ps and then to 100 K, and relaxed it. r²SCAN in VASP at 420 eV (PAW, Γ point, dipole correction) then relaxed it for up to 12 steps, towards 0.12 eV/Å. Atoms tagged 0 stayed where the potentials put them, and those tagged 2 moved as one body. A threshold shift is the vacuum step of a blank, which is the same stack with a layer of HfO₂, less this stack's. The learned potential is poor for open 4f shells, so it melted Lu in place of Yb, and only the DFT relaxation tells the two apart. There Yb is trivalent, with its 4f electrons held in the core, so their levels are left out of the gap. Our DFT code has no PAW file of Eu, Gd or Yb with 4f in the core, so VASP calculated these cells. The undoped ones are our DFT code's.", "check_against_measurements": "This method missed its check: for six elements, differences between mean shifts were 0.32 V off, where 0.25 was allowed and predicting no change gives 0.44. That supports a large change's direction, and not its size. The other quantities are unchecked. No measured shift was compared for Be. No measured shift was compared for Yb.", "limits": "There is no silicon channel, gate metal or fixed charge, and the layer was put at the interface by hand. The potentials have no explicit long-range electrostatics. PET-MAD's energies favour large dipoles more than r²SCAN's do, so it probably exaggerates differences between layers. The slab's free faces can set its gap. The melt's height is fixed by an assumed volume for each oxide, which the added thickness mostly repeats.", "note": "This is one small glass. Its step scatters from glass to glass by 0.6 to 1.2 V, depending on the layer, so only the mean of many is a prediction. A state's shares are of its weight inside VASP's PAW spheres, and another division would give other shares.", "zero_of_the_shifts": "The blank only adds HfO₂ to HfO₂, which should shift nothing, yet its vacuum step lies 0.26 ± 0.05 V from that of the stack with no layer, for an unknown cause. So the zero of these shifts is unsure by about that much, and those from the blank were mostly more negative than the measured ones.", "threshold_shift_of_all_cells_V": {"mean": -0.31, "standard_error": 0.082, "cells": 125, "mean_from_the_stack_with_no_layer": -0.051}, "r2SCAN": {"vacuum_step_hafnia_less_silica_eV": -2.327, "slab_gap_eV": 4.044, "highest_filled_state_shares": {"O": 1.0, "Si": 0.0, "Hf": 0.0, "Yb": 0.0, "Be": 0.0}, "lowest_empty_state_shares": {"O": 0.15, "Si": 0.0, "Hf": 0.84, "Yb": 0.01, "Be": 0.0}, "threshold_shift_V": 0.988, "largest_force_left_eV_per_angstrom": 0.077, "dopants": {"Be": {"effective_coordination_number": 2.75, "oxygen_bond_angstrom": 1.509, "share_of_its_oxygens_on_Si": 0.83, "share_of_its_oxygens_on_Hf": 0.17}, "Yb": {"effective_coordination_number": 5.56, "oxygen_bond_angstrom": 2.207, "share_of_its_oxygens_on_Si": 0.54, "share_of_its_oxygens_on_Hf": 0.54}}, "Si_O_Si_bridges": 40, "oxygens_on_one_Si": 16, "O_O_bonds": 0}, "structure_from_the_learned_potentials": {"cell_angstrom": [10.5, 10.5, 29.0], "elements": "O Si O O O O Si O O O Si O O O Si O O Si O Si O Si O O O Si O Si Si O Si Si O O O O Si O O O O O Si O O O O O Si Si Si Si O O O O O O O O Si O O Si Si Si O O Si O Si O Hf O O O Hf Hf Hf O O O Hf Hf O O O Hf Hf O O Hf O O O O Hf O O Hf Hf Hf O O O O O O Hf O Hf O O O O O Hf O Hf Hf O Hf O Hf O O O O O O Hf O Hf O O O O O Hf Hf O O O O Yb O O O O Yb O O O Be Be Yb O O Yb Yb O O Yb", "tags": "1010111101100101101110101000101111011100001000010010101001000001011011002222222111221221121211111221122211222111212121212121212122112212121112111111111111111111111", "positions_angstrom": [[7.944, 0.088, 13.766], [9.276, 6.598, 9.028], [1.298, 10.068, 10.48], [2.996, 5.014, 5.311], [7.166, 1.585, 11.654], [9.774, 6.309, 12.918], [9.755, 4.23, 15.5], [0.426, 0.349, 13.003], [1.563, 6.036, 7.042], [8.721, 6.337, 10.497], [0.014, 10.252, 11.44], [9.256, 2.443, 7.596], [2.486, 1.594, 9.036], [5.524, 6.194, 12.764], [8.118, 1.306, 7.485], [9.215, 0.326, 10.651], [5.226, 3.649, 12.249], [5.619, 5.34, 8.582], [5.416, 0.566, 13.315], [2.713, 0.325, 10.068], [7.186, 2.339, 14.365], [3.418, 9.474, 7.565], [2.139, 10.264, 14.955], [8.483, 7.932, 8.51], [4.02, 0.991, 18.012], [4.455, 5.193, 6.014], [5.246, 6.572, 5.652], [1.819, 4.564, 6.378], [4.868, 6.19, 14.27], [4.248, 5.209, 7.672], [0.624, 10.037, 14.446], [10.483, 3.198, 10.333], [4.471, 4.564, 14.496], [8.902, 2.865, 10.156], [0.328, 7.123, 8.974], [5.988, 6.239, 15.47], [9.786, 7.879, 13.219], [2.58, 4.208, 12.598], [0.644, 3.569, 8.883], [4.739, 2.2, 7.728], [10.146, 8.079, 6.6], [4.772, 8.794, 6.989], [9.107, 5.407, 11.757], [6.522, 4.073, 8.063], [7.016, 1.912, 6.451], [3.622, 9.763, 9.168], [6.17, 6.789, 8.11], [9.942, 8.77, 11.892], [5.922, 2.996, 6.972], [5.887, 7.631, 6.736], [8.103, 1.472, 10.347], [8.675, 8.676, 7.084], [3.399, 0.767, 11.439], [8.685, 10.321, 7.133], [0.738, 2.08, 11.157], [0.257, 4.085, 6.275], [2.465, 3.141, 6.9], [10.359, 4.469, 11.352], [2.119, 8.528, 7.418], [7.323, 1.287, 8.899], [10.026, 3.853, 7.729], [3.101, 0.407, 6.832], [5.366, 3.873, 5.712], [6.04, 4.996, 11.76], [0.922, 7.451, 7.481], [6.876, 1.195, 13.215], [3.46, 2.131, 13.79], [9.201, 5.213, 8.129], [3.907, 3.656, 13.226], [5.646, 5.3, 10.214], [3.167, 1.871, 7.58], [7.318, 8.254, 6.246], [9.706, 2.412, 22.159], [8.351, 9.416, 23.62], [3.1, 5.912, 23.63], [8.351, 5.911, 23.621], [9.719, 5.911, 22.153], [7.049, 4.159, 23.259], [9.718, 9.413, 22.151], [9.475, 6.046, 19.954], [3.666, 7.166, 14.496], [6.983, 9.435, 19.525], [1.804, 7.661, 23.26], [7.056, 7.662, 23.251], [6.736, 4.22, 17.738], [8.292, 0.676, 21.669], [5.901, 2.414, 23.688], [0.372, 2.208, 17.746], [2.897, 4.119, 19.636], [3.042, 4.154, 21.678], [1.818, 2.363, 16.366], [1.796, 0.664, 23.267], [9.966, 4.12, 18.417], [9.452, 9.352, 19.993], [4.134, 7.502, 17.844], [4.225, 6.005, 20.042], [8.01, 7.66, 19.557], [0.648, 2.412, 23.689], [5.571, 4.16, 21.875], [3.445, 1.233, 15.957], [5.438, 2.482, 18.286], [4.466, 5.912, 22.157], [0.323, 4.159, 21.876], [5.911, 5.917, 23.679], [4.264, 9.835, 16.167], [4.187, 4.24, 18.123], [3.055, 7.664, 21.675], [5.57, 0.666, 21.875], [4.454, 2.413, 22.166], [6.945, 5.826, 19.798], [8.033, 0.735, 19.533], [9.418, 0.608, 17.999], [5.912, 9.41, 23.681], [7.217, 9.299, 15.942], [5.581, 7.664, 21.863], [1.702, 2.56, 19.317], [7.049, 0.665, 23.258], [1.461, 7.863, 17.707], [4.466, 9.414, 22.159], [2.804, 0.595, 19.563], [3.092, 2.415, 23.648], [2.904, 7.727, 19.476], [8.293, 4.153, 21.671], [8.262, 4.09, 19.561], [0.659, 5.916, 23.684], [4.121, 9.429, 19.89], [3.1, 9.415, 23.631], [4.194, 2.42, 20.059], [0.322, 0.666, 21.876], [3.041, 0.676, 21.68], [5.474, 5.885, 18.403], [6.75, 7.412, 17.858], [1.798, 4.159, 23.266], [8.343, 2.414, 23.638], [1.786, 5.814, 19.317], [0.333, 7.663, 21.866], [8.344, 5.057, 15.456], [8.306, 7.664, 21.666], [0.183, 9.395, 18.384], [0.162, 6.015, 18.159], [9.344, 7.657, 17.857], [0.658, 9.409, 23.682], [6.923, 2.506, 19.724], [10.295, 3.708, 14.106], [8.245, 0.917, 15.938], [1.462, 0.385, 17.97], [1.602, 9.307, 19.852], [6.807, 0.934, 17.75], [5.064, 2.436, 16.219], [2.859, 8.344, 15.944], [7.63, 4.778, 12.113], [9.4, 2.324, 20.054], [8.393, 8.027, 14.073], [4.116, 0.977, 12.71], [7.622, 9.295, 14.446], [5.716, 9.428, 17.675], [0.509, 8.392, 14.209], [9.418, 2.796, 16.33], [1.22, 2.693, 13.076], [7.909, 7.147, 16.032], [0.234, 5.321, 16.279], [10.096, 10.418, 15.601], [6.444, 3.969, 15.504]]}, "structure_after_r2SCAN": {"cell_angstrom": [10.5, 10.5, 29.0], "elements": "O Si O O O O Si O O O Si O O O Si O O Si O Si O Si O O O Si O Si Si O Si Si O O O O Si O O O O O Si O O O O O Si Si Si Si O O O O O O O O Si O O Si Si Si O O Si O Si O Hf O O O Hf Hf Hf O O O Hf Hf O O O Hf Hf O O Hf O O O O Hf O O Hf Hf Hf O O O O O O Hf O Hf O O O O O Hf O Hf Hf O Hf O Hf O O O O O O Hf O Hf O O O O O Hf Hf O O O O Yb O O O O Yb O O O Be Be Yb O O Yb Yb O O Yb", "tags": "1010111101100101101110101000101111011100001000010010101001000001011011002222222111221221121211111221122211222111212121212121212122112212121112111111111111111111111", "positions_angstrom": [[8.005, 0.159, 13.66], [9.276, 6.598, 9.028], [1.297, 10.092, 10.458], [2.996, 5.014, 5.311], [7.131, 1.634, 11.587], [9.748, 6.301, 12.893], [9.73, 4.301, 15.327], [0.36, 0.337, 12.972], [1.563, 6.036, 7.042], [8.692, 6.346, 10.49], [-0.001, 10.255, 11.394], [9.256, 2.443, 7.596], [2.486, 1.594, 9.036], [5.594, 6.185, 12.746], [8.118, 1.306, 7.485], [9.204, 0.343, 10.63], [5.215, 3.65, 12.203], [5.619, 5.34, 8.582], [5.454, 0.562, 13.277], [2.72, 0.328, 10.057], [7.197, 2.381, 14.279], [3.418, 9.474, 7.565], [2.108, 10.283, 14.848], [8.483, 7.932, 8.51], [3.998, 1.068, 17.822], [4.455, 5.193, 6.014], [5.246, 6.572, 5.652], [1.819, 4.564, 6.378], [4.837, 6.203, 14.195], [4.248, 5.209, 7.672], [0.592, 10.006, 14.385], [10.506, 3.214, 10.336], [4.435, 4.588, 14.421], [8.921, 2.88, 10.162], [0.328, 7.123, 8.974], [5.909, 6.263, 15.448], [9.774, 7.873, 13.12], [2.532, 4.185, 12.575], [0.644, 3.569, 8.883], [4.739, 2.2, 7.728], [10.146, 8.079, 6.6], [4.772, 8.794, 6.989], [9.108, 5.388, 11.723], [6.522, 4.073, 8.063], [7.016, 1.912, 6.451], [3.622, 9.763, 9.168], [6.17, 6.789, 8.11], [9.96, 8.75, 11.798], [5.922, 2.996, 6.972], [5.887, 7.631, 6.736], [8.108, 1.498, 10.32], [8.675, 8.676, 7.084], [3.419, 0.756, 11.422], [8.685, 10.321, 7.133], [0.742, 2.096, 11.18], [0.257, 4.085, 6.275], [2.465, 3.141, 6.9], [10.392, 4.527, 11.278], [2.119, 8.528, 7.418], [7.323, 1.287, 8.899], [10.026, 3.853, 7.729], [3.101, 0.407, 6.832], [5.366, 3.873, 5.712], [6.067, 4.98, 11.727], [0.922, 7.451, 7.481], [6.893, 1.237, 13.137], [3.502, 2.127, 13.722], [9.201, 5.213, 8.129], [3.888, 3.662, 13.157], [5.64, 5.308, 10.206], [3.167, 1.871, 7.58], [7.318, 8.254, 6.246], [9.68, 2.507, 21.899], [8.325, 9.511, 23.359], [3.074, 6.007, 23.369], [8.324, 6.007, 23.361], [9.692, 6.006, 21.892], [7.023, 4.255, 22.998], [9.692, 9.508, 21.89], [9.461, 6.152, 19.722], [3.637, 7.195, 14.328], [6.996, 9.536, 19.336], [1.778, 7.757, 22.999], [7.029, 7.758, 22.99], [6.73, 4.272, 17.576], [8.266, 0.771, 21.409], [5.875, 2.509, 23.427], [0.359, 2.3, 17.527], [2.89, 4.222, 19.388], [3.016, 4.25, 21.418], [1.765, 2.388, 16.084], [1.77, 0.759, 23.006], [9.901, 4.219, 18.203], [9.461, 9.421, 19.734], [4.082, 7.574, 17.62], [4.21, 6.098, 19.797], [7.999, 7.752, 19.327], [0.622, 2.507, 23.428], [5.545, 4.255, 21.614], [3.451, 1.271, 15.777], [5.415, 2.557, 18.098], [4.44, 6.008, 21.896], [0.296, 4.255, 21.616], [5.884, 6.012, 23.419], [4.251, 9.896, 15.992], [4.188, 4.329, 17.896], [3.029, 7.76, 21.415], [5.544, 0.761, 21.614], [4.428, 2.509, 21.906], [6.93, 5.916, 19.559], [8.017, 0.834, 19.318], [9.396, 0.727, 17.808], [5.886, 9.506, 23.42], [7.186, 9.377, 15.785], [5.555, 7.759, 21.602], [1.702, 2.686, 19.047], [7.023, 0.76, 22.998], [1.415, 7.937, 17.486], [4.44, 9.509, 21.898], [2.762, 0.675, 19.332], [3.066, 2.51, 23.387], [2.86, 7.81, 19.238], [8.267, 4.248, 21.41], [8.205, 4.178, 19.314], [0.633, 6.011, 23.423], [4.099, 9.516, 19.636], [3.074, 9.51, 23.37], [4.17, 2.529, 19.83], [0.296, 0.762, 21.615], [3.015, 0.771, 21.42], [5.454, 5.976, 18.166], [6.698, 7.538, 17.695], [1.771, 4.254, 23.005], [8.316, 2.509, 23.378], [1.768, 5.895, 19.07], [0.307, 7.758, 21.606], [8.333, 5.153, 15.362], [8.28, 7.76, 21.405], [0.148, 9.493, 18.099], [0.135, 6.09, 17.935], [9.301, 7.705, 17.606], [0.632, 9.505, 23.422], [6.902, 2.578, 19.53], [10.198, 3.77, 13.91], [8.234, 0.949, 15.822], [1.42, 0.5, 17.778], [1.586, 9.389, 19.58], [6.784, 1.013, 17.564], [5.056, 2.495, 16.064], [2.86, 8.376, 15.781], [7.645, 4.726, 12.079], [9.385, 2.417, 19.819], [8.366, 8.087, 13.935], [4.164, 0.967, 12.655], [7.627, 9.367, 14.305], [5.676, 9.529, 17.523], [0.494, 8.371, 14.128], [9.405, 2.85, 16.139], [1.206, 2.659, 13.117], [7.847, 7.241, 15.881], [0.288, 5.319, 16.099], [10.085, 10.322, 15.592], [6.446, 4.016, 15.372]]}, "run_times": ["melt and quench of 2 cells with the learned potential PET-MAD, 64 runs (163 atoms): 3,358 to 9,322 s each on 4 vCPUs (AMD EPYC).", "r²SCAN relaxation in VASP, 128 runs (163 atoms): 1,114 to 22,033 s each on 16 vCPUs (AMD EPYC, Intel Xeon).", "HSE06 single point in VASP, 4 runs (163 atoms): 1,211 to 2,397 s each on 16 vCPUs (AMD EPYC, Intel Xeon)."]}